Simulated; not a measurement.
{"formula": "K3VO3S", "space_group": "P2_1/m", "property": "point defect", "of": {"defect": "V vacancy"}, "method": {"name": "r²SCAN supercell at one k-point, searched from several starting structures in PBEsol, corrected for its size, and set against HSE06's band edges", "program": "VASP 6.6.1, with our DFT code for the band edges and the permittivity, and pydefect 0.10.1 for the correction"}, "notes": ["Charges from +1 to −5 were calculated, in a supercell of 64 atoms whose images lie 11.3 Å apart. There, at one mean-value k-point, away from Γ, VASP relaxed 50 defect structures with PBEsol, and then, with r²SCAN, the best at each charge that the defect held. A relaxation stops, often at its first step in the second functional, once it is predicted to gain under 4 meV more in the first or 8 meV in the second, and that gain is counted. One that runs out of steps may have up to 50 meV left. The size correction (after Kumagai and Oba) uses a static permittivity of 5.9 to 7.6 by axis.", "The remaining notes are on the crystal's structure and ground state.", "In a chromate or an alkali metal's vanadate, the gap in r²SCAN can be too wide, as four were by 15 to 23% in our tests."], "caution": "Some of these results are doubtful; see the notes after them.", "structure": {"cell": {"a": 6.595, "b": 5.872, "c": 8.77, "beta": 103.12}, "sites": [["K", "2e", 0.1865, 0.25, 0.0313], ["K", "2e", 0.2551, 0.25, 0.4996], ["K", "2e", 0.7194, 0.25, 0.223], ["V", "2e", 0.8019, 0.25, 0.709], ["O", "2e", 0.6891, 0.25, 0.5157], ["O", "4f", 0.0485, 0.5161, 0.2425], ["S", "2e", 0.5556, 0.25, 0.8475]], "relaxed_in": "r²SCAN", "starting_structure": "a calculated one from the Materials Project"}, "values": {"host_band_gap_eV": 4.34, "stable_charges": [1, 0], "further_charges_may_be_stable": true, "transition_levels": [{"charges": "+1/0", "above_valence_band_eV": 3.03, "below_conduction_band_eV": 1.3, "kind": "electron localised at the defect"}], "formation_energy_with_fermi_level_at_valence_band_top_eV": {"+1": -1.25, "0": 1.79}, "formation_energy_with_fermi_level_in_mid_gap_eV": 0.92, "growth_for_these_energies": {"favours_the_defect": "most", "chemical_potentials_from_elements_at_0_K_eV": {"V": -4.29}, "in_equilibrium_with": ["solid K₃VO₄ (structure by analogy)", "solid K₂S from the Materials Project", "solid K₂SO₄ from the Materials Project"]}, "opposite_growth": {"chemical_potentials_from_elements_at_0_K_eV": {"V": -0.44}, "in_equilibrium_with": ["solid K₃VO₄ (structure by analogy)", "solid K₂S from the Materials Project", "solid KV₁₀O₁₅ (structure by analogy)"], "adds_to_formation_energy_eV": 3.85}, "unpaired_electrons": {"+1": 0, "0": 1}, "capture_of_a_carrier": {"charge_before": 0, "captures": "hole", "zero_phonon_line_eV": 3.03, "relaxation_energy_eV": 0.86, "mean_phonon_energy_meV": 72, "huang_rhys_factor": 11.9, "classical_barrier_to_nonradiative_capture_eV": 1.38, "emission_peak_if_radiative_eV": 2.18, "emission_width_at_300_K_eV": 0.62}}, "ground_state": {"method": "r²SCAN", "program": "our DFT code", "energy_above_hull_meV_per_atom": 0, "magnetic_order": "none"}, "notes_on_the_results": {"notes": ["Aligned by the mean electrostatic potential, HSE06's valence-band top lies 0.43 eV below r²SCAN's, and its conduction-band bottom 0.52 eV above r²SCAN's, whose gap is 3.39 eV with the supercell's settings. Unless it is said below, a deep level stays put while those edges move, so its depth changes by that edge's shift.", "At the level (+1/0) the electron is localised on a single V (one with 3 O and 1 S neighbours). Its energy is taken from the orbital that it fills, in the distorted cell with that orbital empty, since r²SCAN would spread it out, and moves with the conduction-band bottom from r²SCAN to HSE06. It isn't known whether the defect can turn negative, since no starting structure put a second electron into the first one's distortion.", "At a charge of +1, one S atom nearby moves 2.0 Å, into the empty site, and then has 3 O at 1.52 Å. At a charge of 0 the defect has the localised electron. 78% of its orbital is on one V, with 8% on one O nearby. The V's 3 bonds to O, of 1.70 Å, lengthen by between 0.04 and 0.08 Å, and its bond to S, of 2.23 Å, lengthens by 0.10 Å. Farther out, one K at 3.73 Å moves most, by 0.19 Å inwards.", "At a charge of 0 the defect can capture a hole from the valence-band top, which frees 3.03 eV. The atoms then move, by 2.5 amu^½ Å in mass-weighted distance, and give 0.86 eV to phonons, so the emission peaks at 2.18 eV. Of that relaxation, 0.32 eV is the correction for the cell's size, mostly for the ions' polarisation beyond it. The motion and its forces are only those within the cell. By the forces that set off that motion, the phonons' mean energy is 72 meV, and so the Huang–Rhys factor is 12. That makes the band 0.59 eV wide at half its height in the cold, and 0.62 eV at 300 K. The two states' parabolas cross 1.4 eV up, which is the classical barrier to capture without light. Any error in HSE06's gap passes into these energies. Stiff modes rule the phonons' mean energy, so the Huang–Rhys factor is a lower bound. The hole is taken from its band's edge, though by this method it first traps itself in this crystal, by 0.51 eV, which would lower the zero-phonon line by as much. In our tests in GaN, this method's emission peaks were 0.15 to 0.9 eV too low.", "At a charge of +1 at least one starting structure didn't settle, or rearranged the whole cell, and is left out. At a charge of −3 or above, the vacancy's holes can bond the anions around it in many ways. So further starting structures brought those anions together, or moved one towards the empty site. The most promising new structures, if any, were also relaxed in r²SCAN, and count where it finds them clearly lower. A still lower one isn't ruled out.", "By this method an electron also traps itself in the perfect crystal, by 0.75 eV, so no more than the rest of its depth binds it to the defect.", "With the Fermi level at the valence-band top, the formation energy is 8.42 eV at a charge of −1, 13.23 eV at −2, 17.13 eV at −3, 22.71 eV at −4 and 28.40 eV at −5. By these runs those charges are never stable, and in a larger cell the defect may not keep them.", "O₂ is taken as no richer than at 1000 K and 1 bar, and all else is at 0 K. With the Fermi level less than 1.25 eV above the valence-band top its energy is below zero, so it would form until it had pushed the Fermi level back.", "At a charge of +1 it has in effect become S on V's site beside a vacancy of S. No barrier to that change was calculated, so a plain vacancy may persist, with other levels. Only the nearest neighbours are listed, so longer bonds may be left out. In such a compound of V, HSE06's gap may be too wide as well as too narrow, and the levels' depths err with it. The edges' error also passes into the formation energies of charged states, and of those with a shallow or localised carrier."], "on_the_method": {"known_error": "This sort of defect wasn't checked systematically, but donors' levels deeper than 0.1 eV were 0.4 eV from measured ones on average, and anion vacancies' 0.6 eV; formation energies were 0.5 eV off for Schottky and Frenkel pairs, nearly all in halides, and a like calculation of neutral oxygen vacancies was 0.8 eV off."}}, "run_times": {"this_property": ["Our DFT code, r²SCAN single point (16 atoms, 36 k-points): 10 s on 4 vCPUs (Intel Xeon).", "Our DFT code, HSE06 single point with band energies (16 atoms, 18 k-points, bands at 3 k-points): 74 s on 16 vCPUs (AMD EPYC).", "Our DFT code, r²SCAN single point with band energies (16 atoms, 75 k-points, bands at 4 k-points): 15 s on 4 vCPUs (Intel Xeon).", "Our DFT code, r²SCAN DFPT Γ-point phonons, permittivity and Born charges with their ground state (16 atoms, 36 k-points, further k-points of its own for the field's response): 24 s on 16 vCPUs (AMD EPYC).", "pydefect, finite-size charge corrections, 58 runs: 2 to 3 s each on 4 vCPUs, summing to 2.2 min.", "Its runs, timed or not, include those on the perfect crystal, and any on an element, but not those behind its hull of competing phases."]}}